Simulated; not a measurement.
{"material": "amorphous Si₅₃B₄₇ oxynitride with 46% N", "family": "silicate glasses and oxynitrides", "design": {"base": "Si", "second": "B", "second_percent": 47, "third": null, "third_percent": 0, "fourth": null, "fourth_percent": 0, "nitrogen": 46}, "nominal_atomic_percent": {"B": 19.3, "N": 27.11, "O": 31.82, "Si": 21.77}, "method": "One cell of this glass, which learned potentials quenched from the melt and DFT then relaxed. One cell's values scatter about the glass's. Springs kept the hot anions from pairing. So fast a quench leaves more disorder than a real glass has, and the composition may really crystallise or unmix. VASP then calculated the cells in r²SCAN+rVV10 at one k-point, without spin. A cell counts as relaxed if no force is over 0.15 eV/Å. A learned potential proposes how the ions follow a strain or a field, and directions in which it slides are pinned. That can leave one cell's modulus a fifth too high. The moduli are Voigt's averages, an upper bound. Neighbours are counted within 1.32 times the cation's usual distance to its three nearest anions, and their means are over the cations. The mean bond length averages each kind of bond's median. The formation energy is from the elements' crystals and molecules, whose runs had their own cutoff and k-meshes, with no correction. The electrons' responses are plain r²SCAN's. The spectrum is of independent electrons on a finer mesh, with the empty bands raised by HSE06's shift. Tauc's line is fitted where α is 30,000 to 200,000 per cm, and no gap is given where it ends well below the cells' lowest transitions. The index is at 633 nm, from ε∞ in a finite field, with that spectrum's dispersion.", "check_against_measurements": {"summary": "Against measurements on dense films and bulk glasses of oxides and oxynitrides, this method's mean error, and its root-mean-square error in a change, were: density 1% low and 5% (45 cases); Young's modulus 18% low and 21% (29 cases); index 1% high and 3% (34 cases); dielectric constant κ 3% low and 37% (76 cases); Tauc gap 13% low and 23% (31 cases, and 1 with no value). Over amorphous materials of all sorts, they were 1% high and 2% for 50 bond lengths, and 1% high and 13% for 53 coordination numbers. No formation energy or thermal conductivity was compared.", "properties": {"density": {"bar": "met", "least_change_taken_as_resolved": "12%"}, "Young's modulus": {"bar": "missed, with an error in a change of 21% (23% among films), against a bar of 11% and 64% for predicting no change", "least_change_taken_as_resolved": "26%"}, "refractive index": {"bar": "missed, with an error in a change of 4.1% among films, against a bar of 3.5% and 19% for predicting no change", "least_change_taken_as_resolved": "7%"}, "dielectric constant κ": {"bar": "missed, with an error in a change of 37% (45% among films), against a bar of 15% and 90% for predicting no change", "least_change_taken_as_resolved": "57%"}, "Tauc gap": {"bar": "missed, with an error in a change of 23%, against a bar of 9% and 39% for predicting no change", "least_change_taken_as_resolved": "26%"}, "mean bond length": {"bar": "missed, with an error in a change of 2.7% among films, against a bar of 2% and 22% for predicting no change", "least_change_taken_as_resolved": "4%"}, "mean coordination number": {"bar": "missed, with an error in a change of 13% (15% among films), against a bar of 10% and 69% for predicting no change", "least_change_taken_as_resolved": "17%"}}}, "caution": "Some of these results are doubtful; see the notes after them.", "atoms_in_the_cell": {"B": 19, "N": 27, "O": 32, "Si": 22}, "density_g_per_cm3": 2.413, "youngs_modulus_gpa": 109.672, "mean_coordination": 3.512, "mean_bond_length_angstrom": 1.583, "formation_energy_ev_per_atom": -1.851, "static_dielectric_constant": 5.222, "refractive_index": 1.715, "tauc_gap_ev": 4.49, "bulk_modulus_gpa": 71.959, "shear_modulus_gpa": 44.01, "electronic_dielectric_constant": 2.878, "hse06_gap_between_levels_at_gamma_ev": 3.752, "failures": [], "structure_from_the_learned_potential": {"cubic_cell_side_angstrom": 10.575, "positions_angstrom": {"B": [[5.933, 8.432, 0.891], [2.761, 4.415, 7.05], [6.01, 8.722, 8.999], [2.634, 5.856, 9.291], [9.166, 4.383, 4.257], [0.082, 10.525, 9.412], [2.483, 7.063, 0.961], [6.63, 4.456, 3.712], [10.523, 8.264, 6.427], [6.026, 6.765, 2.636], [6.508, 5.868, 7.1], [3.759, 6.223, 3.043], [8.992, 3.223, 10.168], [7.673, 7.175, 9.12], [7.52, 1.012, 6.319], [7.995, 7.118, 0.984], [8.165, 8.238, 5.515], [2.898, 9.371, 0.583], [1.332, 6.114, 6.324]], "N": [[2.279, 8.545, 1.419], [2.993, 4.801, 8.472], [3.767, 5.381, 4.194], [2.586, 6.839, 6.215], [10.398, 2.321, 1.927], [1.424, 4.636, 6.499], [1.748, 0.55, 3.004], [6.699, 7.419, 1.578], [8.143, 2.204, 6.792], [7.54, 8.627, 8.981], [3.94, 4.157, 6.286], [2.369, 6.768, 10.165], [1.384, 0.07, 8.796], [2.835, 6.045, 1.942], [3.539, 10.351, 10.523], [4.519, 1.373, 2.104], [10.234, 2.624, 9.653], [9.653, 0.054, 8.311], [1.031, 9.297, 6.395], [5.385, 6.602, 6.523], [0.236, 1.917, 6.982], [7.954, 2.606, 9.427], [7.815, 3.897, 4.25], [5.194, 9.057, 7.976], [5.518, 3.506, 3.654], [9.099, 8.636, 6.561], [9.601, 4.228, 5.636]], "O": [[7.305, 6.327, 8.119], [0.836, 2.657, 4.486], [8.065, 9.685, 2.938], [5.495, 8.227, 10.214], [3.472, 2.177, 4.494], [8.734, 7.68, 4.374], [8.915, 4.099, 0.652], [3.352, 2.071, 8.835], [5.427, 3.511, 9.159], [6.64, 5.735, 3.28], [8.126, 6.641, 10.289], [0.191, 6.902, 6.328], [6.249, 3.233, 1.034], [0.008, 9.066, 2.914], [10.384, 0.119, 0.161], [6.828, 8.483, 5.61], [7.23, 1.504, 2.572], [9.572, 0.885, 3.999], [7.301, 0.049, 7.252], [6.872, 4.637, 6.621], [2.57, 3.241, 2.512], [9.102, 7.408, 1.724], [7.193, 0.735, 5.013], [5.631, 9.611, 1.518], [0.882, 4.586, 1.009], [3.452, 3.96, 0.264], [9.888, 4.751, 3.151], [4.74, 7.191, 2.916], [4.095, 8.922, 5.652], [5.841, 1.077, 10.288], [2.225, 8.544, 4.083], [1.872, 1.688, 0.32]], "Si": [[2.531, 8.491, 5.686], [3.835, 3.566, 9.327], [4.024, 5.892, 5.825], [8.335, 9.537, 7.818], [0.601, 0.255, 7.238], [8.009, 0.574, 3.627], [8.003, 3.687, 5.972], [2.438, 4.435, 1.429], [10.125, 4.015, 1.735], [3.073, 1.725, 2.971], [4.075, 3.706, 4.59], [5.892, 2.417, 2.408], [9.096, 8.437, 2.989], [6.412, 2.616, 10.097], [2.572, 0.931, 9.644], [1.57, 9.371, 2.89], [5.411, 8.384, 6.513], [9.244, 1.958, 8.235], [0.325, 1.577, 3.39], [0.43, 3.318, 5.945], [4.954, 0.324, 0.827], [0.253, 1.717, 0.399]]}}, "structure_relaxed_by_dft": {"cubic_cell_side_angstrom": 10.565, "positions_angstrom": {"B": [[5.919, 8.389, 0.888], [2.757, 4.413, 7.052], [5.984, 8.693, 8.989], [2.633, 5.89, 9.27], [9.174, 4.396, 4.262], [0.077, 10.512, 9.413], [2.507, 7.072, 0.978], [6.633, 4.446, 3.704], [10.509, 8.263, 6.402], [6.023, 6.788, 2.687], [6.496, 5.847, 7.087], [3.764, 6.228, 3.062], [8.986, 3.235, 10.163], [7.656, 7.144, 9.108], [7.506, 1.006, 6.31], [7.97, 7.073, 1.005], [8.156, 8.216, 5.513], [2.901, 9.358, 0.535], [1.32, 6.104, 6.308]], "N": [[2.297, 8.56, 1.417], [2.993, 4.829, 8.459], [3.774, 5.363, 4.192], [2.574, 6.83, 6.21], [10.393, 2.336, 1.928], [1.428, 4.631, 6.499], [1.743, 0.553, 3.003], [6.685, 7.403, 1.601], [8.136, 2.195, 6.775], [7.522, 8.591, 8.947], [3.931, 4.142, 6.287], [2.407, 6.789, 10.169], [1.374, 0.089, 8.793], [2.852, 6.051, 1.956], [3.554, 10.339, 10.472], [4.508, 1.373, 2.078], [10.214, 2.616, 9.649], [9.632, 0.057, 8.307], [1.036, 9.291, 6.391], [5.369, 6.592, 6.539], [0.233, 1.923, 6.976], [7.944, 2.628, 9.41], [7.828, 3.888, 4.225], [5.164, 9.041, 7.976], [5.523, 3.491, 3.642], [9.092, 8.643, 6.543], [9.593, 4.234, 5.649]], "O": [[7.298, 6.278, 8.114], [0.831, 2.655, 4.487], [8.058, 9.648, 2.938], [5.497, 8.158, 10.196], [3.485, 2.161, 4.489], [8.729, 7.647, 4.376], [8.912, 4.115, 0.659], [3.325, 2.107, 8.82], [5.418, 3.539, 9.147], [6.617, 5.739, 3.324], [8.09, 6.625, 10.291], [0.18, 6.898, 6.302], [6.256, 3.245, 1.03], [0.008, 9.042, 2.901], [10.365, 0.128, 0.171], [6.817, 8.46, 5.603], [7.223, 1.476, 2.541], [9.555, 0.881, 3.984], [7.275, 0.041, 7.241], [6.854, 4.628, 6.571], [2.572, 3.252, 2.518], [9.087, 7.346, 1.745], [7.179, 0.735, 4.999], [5.625, 9.592, 1.481], [0.889, 4.597, 1.003], [3.456, 3.965, 0.272], [9.91, 4.766, 3.162], [4.733, 7.217, 2.959], [4.094, 8.908, 5.636], [5.845, 1.094, 10.264], [2.212, 8.526, 4.078], [1.885, 1.679, 0.333]], "Si": [[2.528, 8.483, 5.679], [3.827, 3.596, 9.317], [4.016, 5.883, 5.822], [8.317, 9.525, 7.808], [0.597, 0.261, 7.232], [7.993, 0.554, 3.612], [7.998, 3.675, 5.948], [2.443, 4.45, 1.436], [10.125, 4.032, 1.741], [3.073, 1.728, 2.959], [4.089, 3.692, 4.594], [5.89, 2.405, 2.392], [9.093, 8.4, 2.99], [6.406, 2.636, 10.076], [2.577, 0.937, 9.628], [1.573, 9.364, 2.875], [5.402, 8.373, 6.513], [9.219, 1.952, 8.233], [0.321, 1.579, 3.386], [0.43, 3.317, 5.95], [4.954, 0.323, 0.804], [0.263, 1.724, 0.405]]}}, "notes_on_the_results": {"known_limit": "Over the 6 cells of amorphous Si₅₃B₄₇ oxynitride with 46% N, 9 of the 116 B atoms have only two neighbours. The learned potential's fast quench often leaves such atoms, so boron's coordination here, and the properties that depend on it, needn't be a real glass's."}, "run_times": ["melt and quench on the learned potential PET-MAD-S 1.6 (with VASP's single points, to correct its pressure), 6 runs (100 to 102 atoms): 6,771 to 7,018 s each on 4 vCPUs (AMD EPYC).", "r²SCAN+rVV10 relaxation in VASP, 6 runs (100 to 102 atoms): 207 to 466 s each on 16 vCPUs (AMD EPYC, Intel Xeon).", "r²SCAN response to a field in VASP, 4 runs (100 to 102 atoms): 981 to 1,314 s each on 16 vCPUs (AMD EPYC, Intel Xeon).", "r²SCAN+rVV10 force constants in VASP, 4 runs (100 to 102 atoms): 503 to 792 s each on 16 vCPUs (AMD EPYC).", "r²SCAN+rVV10 elastic constants in VASP, 6 runs (100 to 102 atoms): 505 to 975 s each on 16 vCPUs (AMD EPYC, Intel Xeon).", "HSE06 levels in VASP, 4 runs (100 to 102 atoms): 76 to 146 s each on 16 vCPUs (AMD EPYC, Intel Xeon).", "r²SCAN optical spectrum in VASP, 4 runs (100 to 102 atoms): 328 to 663 s each on 16 vCPUs (AMD EPYC, Intel Xeon)."]}